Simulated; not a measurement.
{"formula": "Sr2ZnGeN", "space_group": "P2_1/m", "property": "plasma frequency and Fermi velocity", "method": {"name": "r²SCAN", "program": "The DFT code and BoltzTraP2 26.3.1", "known_error": "In our tests on 28 metals, its plasma frequencies missed the measured ones by 13% in the median and were mostly too high, most of all in the magnets Fe and FeSn, at 1.7 and 2.6 times the measured."}, "notes": ["BoltzTraP2 interpolated the bands from 650 irreducible k-points. The sums over the Fermi surface are at 300 K, without spin–orbit coupling. The plasma frequency is Drude's, unscreened. All electrons are taken to have one mean free path λ, which isn't calculated. Correlations that make electrons heavier are left out.", "These are the figures of the magnetic order that is given, and can change much with that order."], "caution": "Some of these results are doubtful; see the notes after them.", "structure": {"cell": {"a": 7.159, "b": 3.818, "c": 9, "beta": 108.99}, "sites": [["Sr", "2e", 0.1841, 0.25, 0.3726], ["Sr", "2e", 0.1972, 0.25, 0.9689], ["Zn", "2e", 0.5437, 0.25, 0.7543], ["Ge", "2e", 0.6918, 0.25, 0.3018], ["N", "2e", 0.8249, 0.25, 0.8303]], "relaxed_in": "r²SCAN", "starting_structure": "a calculated one from the Alexandria database"}, "values": {"plasma_frequency_eV": 2.46, "rms_fermi_velocity_1e5_m_per_s": 3.76, "resistivity_times_mean_free_path_1e-16_ohm_m2": 39.3, "lowest_plasma_frequency_eV": 0.79, "highest_plasma_frequency_eV": 4.1, "resistivity_times_mean_free_path_along_best_axis_1e-16_ohm_m2": 16.1, "resistivity_times_mean_free_path_along_worst_axis_1e-16_ohm_m2": 180, "spin_polarisation_of_current_percent": -4}, "ground_state": {"method": "r²SCAN", "program": "dft", "energy_above_hull_meV_per_atom": 53, "magnetic_order": "ferromagnetic", "kind_of_order_is_decided_in_this_method": false}, "notes_on_the_results": {"notes": ["The plasma frequency is 4.10 eV along b, 0.87 at 9° from the normal to the ab plane and 0.79 at 9° from a, with a root mean square of 2.46.", "The resistivity times λ is 16.1 × 10⁻¹⁶ Ω m² along b, 116 at 3° from c and 180 at 3° from the normal to the bc plane, with a harmonic mean of 39.3.", "The mean plasma frequency is 1.71 eV for the majority spin and 1.77 eV for the minority spin, which add in squares. In these sums the two spins have 0.08 and 0.30 states per eV and atom, with root-mean-square velocities of 5.66 and 3.05 × 10⁵ m/s. With one relaxation time, the current's spin polarisation is 4%, in favour of the minority spin.", "Its free electrons move almost only along one direction. Such a metal often opens a gap by a Peierls distortion, which needs a larger cell or less symmetry than the relaxation allows.", "The remaining notes are on the crystal's structure and ground state.", "The magnetic order is undecided, since a rougher run with opposed spins, which are slight within the atomic spheres, ended near or below parallel spins and wasn't followed up. DFT often gives a metal weak moments that the real one lacks, so this one's may not be real."]}, "run_times": {"this_property": ["r²SCAN single point with band energies, 5 runs (10 atoms, 384 k-points, spin-polarised): from 28 s (bands at 95 k-points) to 45 s (bands at 320 k-points) on 16 vCPUs (AMD EPYC), summing to 2.8 min.", "BoltzTraP2, band interpolation and Boltzmann transport, 3 runs (10 atoms, 9 bands): from 7 s (234 irreducible k-points) to 9 s (650 irreducible k-points) on 4 vCPUs (AMD EPYC), summing to 24 s.", "Together these used 46 vCPU-minutes."]}}